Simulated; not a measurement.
{"formula": "Ba6SrMg2", "space_group": "C2/m", "property": "relaxed structure and formation energy", "method": {"name": "r²SCAN", "program": "dft", "known_error": "On alloys and other crystals with few anions or none in our tests, it missed measured formation enthalpies by 0.05 eV per atom and volumes by 1.5% on average. Its competing phases and elements may have used any of our builds. Put on one zero, their energies agreed within 0.13 meV per atom in nine of ten, but about one magnetic run in fifty ended in another state."}, "notes": ["The hull is built from a list of measured and predicted phases of these elements, in the same method. Most of those were relaxed by a learned potential and then loosely by DFT, which in a few left the potential's cell as it was.", "The states at the Fermi level are averaged over about 0.1 eV.", "A label such as Ba1 counts that element's sites, in the structure's order.", "The formation energy is relative to bcc Ba, fcc Sr (ferromagnetic in r²SCAN, unlike the real metal; the moments lower that metal by about 8 meV per Sr atom) and hcp Mg.", "Our list of phases has no other structure of this formula, so none was compared."], "caution": "Some of these results are doubtful; see the notes after them.", "structure": {"cell": {"a": 15.094, "b": 4.494, "c": 15.132, "beta": 108.92}, "sites": [["Ba", "4i", 0.0223, 0, 0.3339], ["Ba", "4i", 0.3054, 0, 0.4013], ["Ba", "4i", 0.3068, 0, 0.1241], ["Sr", "2a", 0, 0, 0], ["Mg", "4i", 0.3597, 0, 0.7982]], "relaxed_in": "r²SCAN", "before_relaxation": {"source": "a calculated one from the Alexandria database", "space_group": "C2/m", "cell": {"a": 15.476, "b": 4.372, "c": 14.649, "beta": 108.57}, "sites": [["Ba", "4i", 0.0272, 0, 0.3322], ["Ba", "4i", 0.3046, 0, 0.3997], ["Ba", "4i", 0.3094, 0, 0.1248], ["Sr", "2a", 0, 0, 0], ["Mg", "4i", 0.3535, 0, 0.801]]}}, "values": {"formation_energy_eV_per_atom": -0.009, "energy_above_hull_meV_per_atom": 39, "cohesive_energy_eV_per_atom": 1.95, "band_gap_eV": 0.0, "states_at_fermi_level_per_eV_per_atom": 0.78, "unenhanced_sommerfeld_coefficient_mJ_per_K2_per_mol_of_atoms": 1.83, "density_g_per_cm3": 3.28, "volume_Å3_per_atom": 53.94, "magnetic_order": "antiferromagnetic", "kind_of_order_is_decided_in_this_method": true, "net_moment_μB_per_formula_unit": 0.0, "dimensions_of_bonding": 3, "is_polar": false, "nearest_neighbours_Å": {"Ba–Mg": 3.81, "Sr–Mg": 3.83}, "neighbours": {"Ba1": "2 Mg at 3.81 Å and 9 Ba at 4.06 to 4.60 Å", "Ba2": "2 Mg at 3.94 Å and 10 Ba at 4.06 to 4.60 Å [anticuboctahedron]", "Ba3": "2 Mg at 3.83 Å, 7 Ba at 4.20 to 4.49 Å and 3 Sr (1 at 4.40 and 2 at 4.54 Å)", "Sr": "4 Mg at 3.83 Å, 6 Ba (2 at 4.40 and 4 at 4.54 Å) and 2 Sr at 4.49 Å", "Mg": "6 Ba (2 at 3.81, 2 at 3.83 and 2 at 3.94 Å) and 2 Sr at 3.83 Å"}, "lowest_mixture_of_other_formulas": [{"formula": "Ba13Sr2", "space_group": "P-1", "share_of_atoms": 0.667, "formation_energy_eV_per_atom": -0.022, "structure_is_from": "Alexandria"}, {"formula": "BaMg2", "space_group": "P6_3/mmc", "share_of_atoms": 0.267, "formation_energy_eV_per_atom": -0.097, "structure_is_from": "the Materials Project"}, {"formula": "SrMg2", "space_group": "P6_3/mmc", "share_of_atoms": 0.067, "formation_energy_eV_per_atom": -0.111, "structure_is_from": "the Materials Project"}], "energy_above_that_mixture_meV_per_atom": 39}, "notes_on_the_results": {"notes": ["DFT reaches this structure both by itself and after a learned potential has taken the relaxation's first steps. No distortion of lower symmetry was looked for, except any that an order of spins or orbitals brings, so the crystal may be unstable against one.", "DFT often gives a metal weak moments that the real one lacks, so this one's may not be real."]}, "run_times": {"relaxation_and_ground_state": ["The learned potential PET-MAD, first guess at the structure, which DFT may not use (9 atoms): 12 s on 4 vCPUs (AMD EPYC).", "r²SCAN single point, 3 runs (9 atoms): from 14 s (80 k-points, light settings) to 42 s (36 k-points, spin-polarised) on 4 vCPUs (AMD EPYC), summing to 90 s.", "r²SCAN single point, 14 runs (spin-polarised, light settings): from 19 s (9 atoms, 80 k-points) to 72 s (18 atoms, 48 k-points) on 16 vCPUs (AMD EPYC), summing to 8.7 min.", "r²SCAN relaxation, 5 runs (spin-polarised): from 22 s (9 atoms, 36 k-points, 5 steps) to 86 s (18 atoms, 40 k-points, 7 steps) on 16 vCPUs (AMD EPYC), summing to 5.2 min.", "r²SCAN single point with band energies (18 atoms, 108 k-points, bands at 105 k-points, spin-polarised): 2.4 min on 16 vCPUs (AMD EPYC).", "Together these used 4.4 vCPU-hours."]}}